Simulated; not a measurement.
{"material": "amorphous SiO₂/largely crystalline HfO₂ with an oxide layer of 50% Ag and 50% Dy", "family": "dipole layers between amorphous silica and largely crystalline hafnia", "design": {"dopant": "Ag", "codopant": "Dy", "share": 50}, "added_cations_1e14_per_cm2": {"Ag": 3.63, "Dy": 3.63}, "method": "Learned potentials made this structure. NEP89 quenched the two films, and PET-MAD relaxed them, and then, with every mass set to 25 u, melted the middle of the stack at 5000 K, held it at 3200 K for 4.5 ps, cooled it to 1400 K in 9 ps and then to 100 K, and relaxed it. r²SCAN in our DFT code at 500 eV (PAW, Γ point, dipole correction) then relaxed it for up to 12 steps, towards 0.12 eV/Å. Atoms tagged 0 stayed where the potentials put them, and those tagged 2 moved as one body. The undoped stacks' and crystalline oxides' values were calculated beforehand in our DFT code, with the same PAW files. A threshold shift is the vacuum step of a blank, which is the same stack with a layer of HfO₂, less this stack's. The learned potential is poor for open 4f shells, so it melted Y in place of Dy, and only the DFT relaxation tells the two apart. There Dy is trivalent, with its 4f electrons held in the core, so their levels are left out of the gap.", "check_against_measurements": "This method missed its check: for six elements, differences between mean shifts were 0.32 V off, where 0.25 was allowed and predicting no change gives 0.44. That supports a large change's direction, and not its size. The other quantities are unchecked. No measured shift was compared for Ag. Measured with Dy alone, in other stacks: about −0.25 V from a 1 nm cap, of which an unknown share reached the interface (Van Elshocht et al., Journal of Vacuum Science and Technology B 27, 209, 2009).", "limits": "There is no silicon channel, gate metal or fixed charge, and the layer was put at the interface by hand. The potentials have no explicit long-range electrostatics. PET-MAD's energies favour large dipoles more than r²SCAN's do, so it probably exaggerates differences between layers. The slab's free faces can set its gap. The melt's height is fixed by an assumed volume for each oxide, which the added thickness mostly repeats.", "note": "This is one small glass. Its step scatters from glass to glass by 0.6 to 1.2 V, depending on the layer, so only the mean of many is a prediction. A state's shares are as our DFT code divides it among the atoms, and another division would give other shares.", "caution": "Some of these results are doubtful; see the notes after them.", "zero_of_the_shifts": "The blank only adds HfO₂ to HfO₂, which should shift nothing, yet its vacuum step lies 0.26 ± 0.05 V from that of the stack with no layer, for an unknown cause. So the zero of these shifts is unsure by about that much, and those from the blank were mostly more negative than the measured ones.", "threshold_shift_of_all_cells_V": {"mean": -0.834, "standard_error": 0.084, "cells": 120, "mean_from_the_stack_with_no_layer": -0.566}, "r2SCAN": {"vacuum_step_hafnia_less_silica_eV": -0.688, "slab_gap_eV": 2.273, "highest_filled_state_shares": {"O": 0.44, "Si": 0.01, "Hf": 0.02, "Ag": 0.52, "Dy": 0.01}, "lowest_empty_state_shares": {"O": 0.46, "Si": 0.06, "Hf": 0.02, "Ag": 0.45, "Dy": 0.01}, "threshold_shift_V": -0.196, "largest_force_left_eV_per_angstrom": 0.054, "dopants": {"Ag": {"effective_coordination_number": 3.45, "oxygen_bond_angstrom": 2.381, "share_of_its_oxygens_on_Si": 0.67, "share_of_its_oxygens_on_Hf": 0.5}, "Dy": {"effective_coordination_number": 5.79, "oxygen_bond_angstrom": 2.273, "share_of_its_oxygens_on_Si": 0.3, "share_of_its_oxygens_on_Hf": 0.75}}, "Si_O_Si_bridges": 43, "oxygens_on_one_Si": 10, "O_O_bonds": 0}, "structure_from_the_learned_potentials": {"cell_angstrom": [10.5, 10.5, 29.0], "elements": "O Si O O O O Si O O O Si O O Si O O Si Si Si O O Si O O O Si Si O Si O O O Si O O Si Si O O Si O Si O Si O O O O Si Si O O Si O O Si O O Si O O O O O O O Si O O O Si O O O Hf O O O O O Hf O O Hf O O Hf O O O Hf O O O Hf O O O Hf O Hf O O O O O O O O O O O Hf O O Hf Hf Hf O O Hf O O Hf Hf Hf Hf Hf Hf Hf O O O Hf Hf Hf O O O O O O Hf O O Ag Dy O Ag Dy Ag O O O Ag O O Dy Dy O", "tags": "0100100010110011011101001011001101001001100010000001001000010111011011111122122211121122122121122121112221121222221121222221212221111111211112121111111111111111", "positions_angstrom": [[7.891, 5.193, 6.405], [9.252, 1.743, 10.467], [6.822, 0.282, 8.135], [1.609, 0.13, 8.086], [1.726, 1.551, 10.451], [0.536, 1.276, 5.964], [8.693, 3.921, 7.069], [8.406, 7.182, 8.107], [8.3, 8.667, 14.815], [0.491, 7.145, 7.999], [8.962, 4.659, 10.185], [7.744, 1.855, 9.938], [2.058, 3.404, 5.455], [9.74, 7.282, 9.045], [9.886, 6.002, 10.111], [7.339, 9.203, 9.869], [4.563, 2.6, 8.344], [1.514, 8.445, 15.086], [3.716, 3.956, 10.778], [5.02, 4.639, 11.509], [5.439, 8.671, 7.838], [8.532, 9.323, 10.937], [3.94, 5.146, 5.317], [1.858, 6.798, 5.726], [2.956, 5.038, 9.851], [4.308, 0.776, 6.015], [6.034, 5.716, 10.759], [1.269, 7.213, 14.071], [6.03, 9.64, 8.989], [7.02, 7.79, 5.932], [5.268, 8.863, 17.055], [3.405, 1.091, 12.597], [7.302, 1.797, 8.401], [9.741, 8.533, 10.102], [4.41, 7.724, 5.571], [0.564, 7.515, 6.403], [7.103, 8.862, 13.753], [9.622, 7.086, 5.775], [4.414, 2.258, 5.266], [2.169, 1.892, 12.019], [9.19, 0.334, 11.333], [1.221, 1.483, 8.888], [6.127, 2.892, 8.442], [3.434, 6.524, 6.053], [5.415, 5.765, 9.248], [3.928, 3.719, 7.389], [5.436, 10.142, 5.658], [4.317, 1.161, 7.607], [8.194, 6.815, 6.526], [3.628, 3.622, 5.8], [8.135, 2.38, 7.117], [1.596, 9.885, 14.304], [0.884, 2.815, 6.384], [3.536, 6.479, 7.662], [10.11, 1.446, 9.125], [1.424, 10.497, 6.464], [8.848, 4.271, 8.63], [2.868, 0.084, 5.727], [5.616, 8.594, 6.222], [9.537, 3.31, 10.973], [0.703, 9.109, 6.145], [5.775, 7.231, 11.292], [2.699, 3.499, 11.941], [4.922, 9.663, 10.171], [10.112, 3.799, 6.296], [4.035, 2.668, 9.856], [3.84, 6.208, 9.16], [1.507, 2.741, 7.901], [3.485, 7.512, 10.042], [6.288, 10.234, 13.675], [4.529, 8.309, 11.032], [3.741, 8.611, 12.355], [2.176, 3.337, 15.892], [4.683, 6.248, 17.953], [10.131, 0.625, 22.204], [8.384, 10.009, 21.917], [10.117, 0.801, 20.072], [6.632, 9.687, 23.729], [8.382, 7.285, 21.725], [8.379, 2.035, 21.718], [1.576, 1.513, 15.079], [0.354, 8.414, 16.24], [9.999, 5.203, 16.344], [4.88, 8.539, 23.306], [4.605, 3.652, 18.204], [8.186, 8.608, 17.651], [1.38, 8.541, 23.31], [1.38, 4.762, 21.92], [6.865, 3.26, 19.21], [4.88, 10.01, 21.914], [8.38, 3.286, 23.304], [6.691, 6.021, 16.388], [8.381, 4.76, 21.917], [9.843, 3.046, 18.888], [6.638, 9.893, 18.206], [3.132, 1.994, 23.673], [3.135, 7.245, 23.682], [6.4, 8.628, 19.676], [6.631, 5.874, 22.208], [1.668, 0.447, 18.039], [10.388, 4.844, 18.236], [3.346, 0.675, 15.754], [4.878, 4.762, 21.918], [6.627, 7.246, 23.677], [6.63, 1.994, 23.671], [3.848, 5.526, 15.616], [3.18, 1.32, 20.079], [4.877, 7.286, 21.722], [1.633, 6.05, 17.936], [4.878, 2.036, 21.717], [10.127, 1.993, 23.676], [1.38, 10.011, 21.917], [3.13, 0.625, 22.202], [1.377, 7.288, 21.727], [8.163, 0.73, 17.984], [8.373, 1.92, 19.566], [8.382, 8.538, 23.308], [5.043, 7.1, 15.921], [3.129, 9.687, 23.73], [1.377, 2.038, 21.72], [4.879, 3.286, 23.303], [10.132, 9.685, 23.733], [10.128, 7.243, 23.686], [3.027, 4.592, 17.299], [10.13, 5.876, 22.211], [1.314, 1.848, 19.472], [1.379, 3.289, 23.306], [6.632, 0.623, 22.202], [3.129, 5.877, 22.21], [3.401, 9.98, 17.358], [8.419, 5.692, 18.278], [3.168, 6.194, 20.19], [6.584, 0.806, 20.065], [6.428, 5.037, 18.254], [4.724, 7.409, 19.622], [5.001, 2.087, 19.51], [6.63, 4.435, 23.731], [3.126, 8.584, 18.998], [10.348, 5.997, 20.018], [1.75, 3.587, 18.606], [5.921, 7.769, 14.24], [10.13, 4.434, 23.733], [1.488, 7.318, 19.539], [3.128, 4.435, 23.733], [4.922, 0.654, 18.102], [9.727, 10.318, 13.907], [10.07, 10.054, 17.52], [7.536, 5.149, 10.825], [1.128, 5.184, 14.877], [8.507, 7.484, 19.554], [3.514, 4.539, 13.768], [10.441, 1.035, 15.914], [6.4, 6.032, 19.988], [10.474, 8.536, 19.188], [1.694, 7.406, 11.939], [1.009, 1.94, 13.14], [3.064, 8.426, 15.819], [4.129, 10.078, 13.885], [8.76, 7.005, 16.154], [8.009, 8.673, 12.317]]}, "structure_after_r2SCAN": {"cell_angstrom": [10.5, 10.5, 29.0], "elements": "O Si O O O O Si O O O Si O O Si O O Si Si Si O O Si O O O Si Si O Si O O O Si O O Si Si O O Si O Si O Si O O O O Si Si O O Si O O Si O O Si O O O O O O O Si O O O Si O O O Hf O O O O O Hf O O Hf O O Hf O O O Hf O O O Hf O O O Hf O Hf O O O O O O O O O O O Hf O O Hf Hf Hf O O Hf O O Hf Hf Hf Hf Hf Hf Hf O O O Hf Hf Hf O O O O O O Hf O O Ag Dy O Ag Dy Ag O O O Ag O O Dy Dy O", "tags": "0100100010110011011101001011001101001001100010000001001000010111011011111122122211121122122121122121112221121222221121222221212221111111211112121111111111111111", "positions_angstrom": [[7.891, 5.193, 6.405], [9.246, 1.777, 10.474], [6.822, 0.282, 8.135], [1.609, 0.13, 8.086], [1.794, 1.442, 10.432], [0.536, 1.276, 5.964], [8.693, 3.921, 7.069], [8.406, 7.182, 8.107], [8.63, 8.789, 14.689], [0.491, 7.145, 7.999], [8.928, 4.673, 10.188], [7.744, 1.869, 9.933], [2.058, 3.404, 5.455], [9.74, 7.282, 9.045], [9.822, 6.032, 10.124], [7.366, 9.198, 9.84], [4.563, 2.6, 8.344], [1.968, 8.48, 15.066], [3.635, 3.983, 10.759], [4.958, 4.637, 11.515], [5.439, 8.671, 7.838], [8.597, 9.352, 10.863], [3.94, 5.146, 5.317], [1.858, 6.798, 5.726], [2.917, 5.07, 9.82], [4.308, 0.776, 6.015], [5.995, 5.719, 10.771], [1.665, 7.303, 14.016], [6.03, 9.64, 8.989], [7.02, 7.79, 5.932], [5.786, 8.928, 17.001], [3.473, 1.263, 12.742], [7.302, 1.797, 8.401], [9.816, 8.592, 10.024], [4.41, 7.724, 5.571], [0.564, 7.515, 6.403], [7.415, 8.994, 13.645], [9.622, 7.086, 5.775], [4.414, 2.258, 5.266], [2.194, 1.894, 11.986], [9.217, 0.35, 11.293], [1.221, 1.483, 8.888], [6.127, 2.892, 8.442], [3.434, 6.524, 6.053], [5.386, 5.765, 9.264], [3.928, 3.719, 7.389], [5.436, 10.142, 5.658], [4.317, 1.161, 7.607], [8.194, 6.815, 6.526], [3.628, 3.622, 5.8], [8.135, 2.38, 7.117], [2.011, 9.922, 14.274], [0.884, 2.815, 6.384], [3.536, 6.479, 7.662], [10.12, 1.505, 9.136], [1.424, 10.497, 6.464], [8.848, 4.271, 8.63], [2.868, 0.084, 5.727], [5.616, 8.594, 6.222], [9.515, 3.338, 10.986], [0.703, 9.109, 6.145], [5.74, 7.23, 11.314], [2.58, 3.506, 11.857], [4.947, 9.686, 10.178], [10.112, 3.799, 6.296], [4.025, 2.7, 9.848], [3.818, 6.238, 9.167], [1.507, 2.741, 7.901], [3.492, 7.562, 10.011], [6.671, 10.408, 13.5], [4.511, 8.323, 11.021], [3.765, 8.746, 12.332], [2.816, 3.383, 15.63], [5.242, 6.318, 17.823], [10.716, 0.72, 22.045], [8.968, 10.104, 21.758], [10.682, 0.878, 19.894], [7.216, 9.782, 23.57], [8.967, 7.381, 21.566], [8.964, 2.131, 21.559], [2.069, 1.564, 14.907], [0.794, 8.482, 16.202], [10.565, 5.291, 16.168], [5.465, 8.635, 23.147], [5.177, 3.741, 18.032], [8.737, 8.704, 17.526], [1.964, 8.636, 23.151], [1.964, 4.858, 21.761], [7.444, 3.362, 19.019], [5.465, 10.105, 21.756], [8.965, 3.382, 23.145], [7.213, 6.147, 16.195], [8.966, 4.856, 21.758], [10.424, 3.17, 18.816], [7.199, 9.986, 18.089], [3.716, 2.089, 23.514], [3.72, 7.341, 23.523], [6.978, 8.728, 19.562], [7.215, 5.97, 22.05], [2.234, 0.477, 17.988], [10.962, 4.931, 18.044], [3.832, 0.719, 15.639], [5.463, 4.857, 21.759], [7.212, 7.342, 23.518], [7.214, 2.09, 23.512], [4.337, 5.64, 15.481], [3.76, 1.449, 19.924], [5.461, 7.382, 21.563], [2.21, 6.12, 17.792], [5.463, 2.131, 21.558], [10.712, 2.088, 23.517], [1.965, 10.106, 21.758], [3.715, 0.72, 22.044], [1.962, 7.384, 21.568], [8.718, 0.834, 17.841], [8.943, 2.031, 19.414], [8.967, 8.634, 23.149], [5.511, 7.189, 15.837], [3.714, 9.782, 23.571], [1.962, 2.133, 21.561], [5.464, 3.382, 23.144], [10.717, 9.781, 23.574], [10.712, 7.339, 23.527], [3.598, 4.666, 17.131], [10.715, 5.972, 22.052], [1.877, 1.944, 19.327], [1.963, 3.384, 23.147], [7.217, 0.719, 22.043], [3.714, 5.972, 22.051], [3.942, 10.078, 17.271], [8.983, 5.803, 18.076], [3.756, 6.271, 20.035], [7.153, 0.911, 19.91], [7.002, 5.135, 18.079], [5.302, 7.507, 19.474], [5.578, 2.193, 19.347], [7.214, 4.53, 23.572], [3.685, 8.662, 18.897], [10.915, 6.064, 19.853], [2.292, 3.615, 18.322], [6.166, 8.006, 14.121], [10.714, 4.529, 23.574], [2.058, 7.386, 19.401], [3.713, 4.53, 23.574], [5.488, 0.761, 17.95], [10.084, 10.406, 14.022], [10.616, 10.152, 17.507], [7.488, 5.126, 10.826], [1.7, 5.183, 14.586], [9.073, 7.548, 19.399], [4.22, 4.205, 13.789], [11.034, 1.158, 15.927], [6.986, 6.118, 19.816], [11.033, 8.602, 19.105], [1.366, 8.514, 12.115], [1.014, 1.825, 13.08], [3.518, 8.497, 15.78], [4.521, 10.138, 13.797], [9.308, 7.108, 16.004], [8.178, 8.595, 12.21]]}, "notes_on_the_results": {"known_limit": "Where our DFT code holds a lanthanide's 4f shell in the core, it uses pslibrary's PAW files with an added f projector. That projector was set by agreement with VASP, so a repeat in VASP isn't wholly independent. "}, "run_times": ["melt and quench of 2 cells with the learned potential PET-MAD, 64 runs (160 atoms): 2,062 to 4,887 s each on 4 vCPUs (AMD EPYC, Intel Xeon).", "r²SCAN relaxation in our DFT code, 120 runs (160 atoms): 135 to 909 s each on 16 vCPUs (AMD EPYC, Intel Xeon).", "HSE06 single point in our DFT code, 3 runs (160 atoms): 547 to 818 s each on 16 vCPUs (AMD EPYC)."]}